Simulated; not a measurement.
{"formula": "K2Zn(H2P2O7)2·2H2O", "space_group": "P-1", "property": "elastic stiffness", "method": {"name": "r²SCAN, from the stresses under strains of about 1% with the atoms relaxed, at 0 K", "program": "dft", "known_error": "In our tests of r²SCAN on semiconductors and insulators without moments, the bulk modulus was typically 6% from the measured one (167 crystals), and the shear modulus 4%, mostly too high (57)."}, "notes": ["The constants are the independent ones, in Voigt's notation, with x along a and y in the plane of a and b.", "The first three moduli are a polycrystal's, as Hill's means of Reuss's and Voigt's bounds, and they give the sound speeds and the Debye temperature. The hydrostatic bulk modulus is a single crystal's, in the limit of zero pressure. The minimum conductivity is Cahill's estimate of what vibrations alone would carry in the same solid fully disordered, at high temperature, and isn't the crystal's.", "An elastically stable crystal can still have unstable vibrations.", "The remaining notes are on the crystal's structure and ground state.", "The gap in r²SCAN is typically 20 to 30% too narrow, by our tests."], "caution": "Some of these results are doubtful; see the notes after them.", "values": {"bulk_modulus_GPa": 25.4, "shear_modulus_GPa": 13.6, "young_modulus_GPa": 34.6, "poisson_ratio": 0.27, "elastically_stable": true, "elastic_constants_GPa": {"C11": 68.0, "C12": 10.3, "C13": 6.1, "C22": 55.8, "C23": 16.0, "C33": 54.0, "C44": 12.2, "C55": 8.2, "C66": 9.4, "C14": 0.3, "C15": 2.6, "C16": 6.3, "C24": 4.3, "C25": 2.8, "C26": -0.5, "C34": 7.3, "C35": 4.5, "C36": 0.8, "C45": 0.2, "C46": 0.4, "C56": 1.5}, "density_g_per_cm3": 2.48, "hydrostatic_bulk_modulus_GPa": 23.9, "bulk_modulus_bounds_GPa": [23.9, 27.0], "shear_modulus_bounds_GPa": [11.6, 15.7], "universal_anisotropy_index": 1.9, "bulk_over_shear_modulus": 1.87, "young_moduli_along_x_y_z_GPa": [61.4, 49.0, 44.5], "linear_compressibilities_along_x_y_z_per_TPa": [12.5, 12.7, 16.7], "longitudinal_sound_speed_km_per_s": 4.19, "transverse_sound_speed_km_per_s": 2.34, "mean_sound_speed_km_per_s": 2.61, "debye_temperature_K": 344, "minimum_lattice_thermal_conductivity_W_per_m_K": 0.97}, "structure": {"cell": {"a": 6.835, "b": 7.364, "c": 7.549, "alpha": 80.39, "beta": 72.46, "gamma": 82.96}, "sites": [["K", "2i", 0.3898, 0.7611, 0.2008], ["Zn", "1a", 0, 0, 0], ["H", "2i", 0.113, 0.3133, 0.7837], ["H", "2i", 0.1278, 0.1747, 0.642], ["H", "2i", 0.2508, 0.4529, 0.0315], ["H", "2i", 0.4477, 0.2259, 0.4266], ["P", "2i", 0.179, 0.2232, 0.2539], ["P", "2i", 0.2502, 0.6873, 0.7409], ["O", "2i", 0.0487, 0.2084, 0.7657], ["O", "2i", 0.0626, 0.7345, 0.6484], ["O", "2i", 0.2079, 0.1046, 0.1027], ["O", "2i", 0.2432, 0.8242, 0.8697], ["O", "2i", 0.2417, 0.488, 0.8317], ["O", "2i", 0.2661, 0.1433, 0.413], ["O", "2i", 0.2671, 0.4153, 0.1639], ["O", "2i", 0.4343, 0.7099, 0.5591]], "relaxed_in": "r²SCAN", "starting_structure": "a measured one from the Crystallography Open Database"}, "ground_state": {"method": "r²SCAN", "program": "dft", "energy_above_hull_meV_per_atom": 0, "magnetic_order": "none"}, "notes_on_the_results": {"notes": ["The crystal is so anisotropic that its polycrystal's shear modulus, and what follows from that, is only a rough guide."]}, "run_times": {"this_property": ["r²SCAN relaxation in a fixed cell for the elastic constants, 13 runs (31 atoms, 60 k-points): from 24 s (2 steps) to 50 s (10 steps) on 16 vCPUs (AMD EPYC), summing to 8.3 min."]}}